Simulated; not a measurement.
{"formula": "BeP2", "space_group": "C2/c", "property": "point defect", "of": {"defect": "C on P's site", "site": ["P", "8f", 0.1659, 0.064, 0.9158]}, "method": {"name": "HSE06 supercell at one k-point, with the atoms held where r²SCAN left them after a search in PBEsol, and corrected for its size", "program": "VASP 6.6.1, with our DFT code for the band gap and the permittivities, and pydefect 0.10.1 for the correction", "known_error": "Only two deep acceptors' levels were checked, which were 0.06 and 0.13 eV deeper than measured."}, "notes": ["Only the nearest neighbours are listed, so longer bonds may be left out."], "caution": "Some of these results are doubtful; see the notes after them.", "structure": {"cell": {"a": 10.041, "b": 10.04, "c": 7.923, "beta": 108.42}, "sites": [["Be", "8f", 0.0835, 0.1864, 0.0765], ["Be", "8f", 0.1703, 0.4394, 0.4269], ["P", "4e", 0, 0.067, 0.25], ["P", "4e", 0, 0.5578, 0.25], ["P", "8f", 0.0807, 0.312, 0.5796], ["P", "8f", 0.1659, 0.064, 0.9158], ["P", "8f", 0.2462, 0.3122, 0.2531]], "relaxed_in": "r²SCAN", "starting_structure": "a calculated one from the Materials Project"}, "values": {"host_band_gap_eV": 1.55, "stable_charges": [0, -1], "further_charges_may_be_stable": true, "transition_levels": [{"charges": "0/-1", "above_valence_band_eV": null, "below_conduction_band_eV": null}]}, "ground_state": {"method": "r²SCAN", "program": "our DFT code", "energy_above_hull_meV_per_atom": 0, "magnetic_order": "none"}, "notes_on_the_results": {"notes": ["Charges from +1 to −1 were calculated, in a supercell of 72 atoms whose images lie 10.0 Å apart. There, at one mean-value k-point, away from Γ, VASP relaxed nine defect structures with PBEsol, and then, with r²SCAN, the best at each charge that the defect held. A relaxation stops, often at its first step in the second functional, once it is predicted to gain under 4 meV more in the first or 8 meV in the second, and that gain is counted. One that runs out of steps may have up to 50 meV left. The size correction (after Kumagai and Oba) uses a static permittivity of 9.2 to 9.4 by axis. Of three sites it is on the one that is lowest at a charge of −1, by 0.33 and 0.39 eV in PBEsol. Its other charges were started only there, and on another site its levels may differ. Of the five sites that P has, only three were calculated.", "VASP then ran HSE06 on three of the defect's structures and on the perfect cell, with the atoms held. Those are the states that were stable in r²SCAN or might become so, and the hybrid hasn't tested any other charge. The valence-band top is the perfect cell's highest level, moved by r²SCAN's step from its k-point to the true top, and the gap of 1.5 eV is HSE06's by our DFT code.", "A carrier is widely spread in the hybrid. In so small a cell its exchange with itself and the size correction then make its level too deep, so that isn't settled. In our tests such acceptors came out 0.15 to 0.35 eV deeper than measured.", "A charge of +1 isn't counted, since its last carriers are probably the band's own, which only so small a cell holds near the defect.", "As the Fermi level rises through the gap, the defect's charge seems to go from +1 to 0, then −1. (+1/0) isn't settled, and came out 0.06 eV above the valence-band top and 1.49 eV below the conduction-band bottom. (0/−1) isn't settled, and came out 0.35 eV above the valence-band top and 1.20 eV below the conduction-band bottom.", "Counting from the valence-band top, the study from r²SCAN's energies, in the same gap, has (0/−1) at 0.22 eV.", "At a charge of −1, it has 2 Be at 1.82 Å and 2 P at 1.85 Å, where P had 2 Be at 2.12 Å and 2 P at 2.20 Å. At a charge of 0, with one unpaired electron, it has 2 Be at 1.85 Å and 2 P at 1.84 Å, where P had 2 Be at 2.12 Å and 2 P at 2.20 Å. At a charge of +1, it has 2 P at 1.83 Å and 2 Be at 1.86 Å, where P had 2 Be at 2.12 Å and 2 P at 2.20 Å.", "At a charge of +1 and 0 a carrier has a wide orbital, which in so small a cell gains up to 0.12 eV too much by exchange with itself, so it may be bound that much less.", "The remaining notes are on the crystal's structure and ground state.", "At its size, the gap in r²SCAN is typically 20 to 40% too narrow, by our tests, and can be under half the real one."]}, "run_times": {"this_property": ["Our DFT code, r²SCAN single point (24 atoms, 32 k-points): 19 s on 4 vCPUs (Intel Xeon).", "Our DFT code, HSE06 single point with band energies (24 atoms, 45 k-points, bands at 4 k-points): 2.4 min on 16 vCPUs (AMD EPYC).", "Our DFT code, r²SCAN single point with band energies (24 atoms, 48 k-points, bands at 4 k-points): 22 s on 4 vCPUs (Intel Xeon).", "Our DFT code, r²SCAN DFPT Γ-point phonons, permittivity and Born charges with their ground state (24 atoms, 60 k-points, further k-points of its own for the field's response): 52 s on 16 vCPUs (AMD EPYC).", "pydefect, finite-size charge corrections, 11 runs: 2 to 3 s each on 4 vCPUs (AMD EPYC), summing to 25 s.", "Its runs, timed or not, include those on the perfect crystal, and the semilocal search for the defect's structures."]}}